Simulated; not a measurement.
{"formula": "Ra2LaSbO6", "space_group": "Fm-3m", "property": "refractive index and optical absorption", "method": {"name": "r²SCAN by independent particles, moved to HSE06's gap, without excitons, local fields, phonons or spin–orbit coupling", "program": "dft", "known_error": "In our tests on 54 crystals with direct gaps over 1.2 eV, it missed the refractive index measured below the gap by 3% on average, while Abbe numbers were about a quarter too high, and absorption near the edge was often only half the measured."}, "notes": ["If p, d or f levels of Sb form a band edge, spin–orbit coupling mixes them, which can brighten a weak or forbidden transition, though not one that parity forbids. r²SCAN misplaces the f levels of La, so the transitions from or to them are unreliable.", "The remaining notes are on the crystal's structure and ground state.", "Nearly all the compounds of Ra from which the hull is built are copies of like elements' compounds, so a missing competing phase is likelier than usual.", "The gap in r²SCAN is typically 20 to 30% too narrow, by our tests."], "values": {"refractive_index_at_long_wavelengths": 1.96, "electronic_permittivity": 3.86, "refractive_index_at_589_nm": 2.0, "abbe_number": 43, "onset_of_direct_absorption_at_1_per_μm_eV": 6.04, "onset_above_band_gap_eV": 0.57, "onset_of_direct_absorption_at_10_per_μm_eV": 6.35, "direct_absorption_at_589_nm_per_μm": 0, "efficiency_of_an_ideal_solar_cell_0.5_μm_thick_by_direct_absorption_percent": 0.0}, "structure": {"cell": {"a": 8.739}, "sites": [["Ra", "8c", 0.25, 0.25, 0.25], ["La", "4a", 0, 0, 0], ["Sb", "4b", 0.5, 0.5, 0.5], ["O", "24e", 0.2709, 0, 0]], "relaxed_in": "r²SCAN", "starting_structure": "a guess, made by putting other elements into another crystal's structure, with its cell estimated from like compounds, by learned potentials and a fit to DFT's volumes"}, "ground_state": {"method": "r²SCAN", "program": "dft", "energy_above_hull_meV_per_atom": 0, "magnetic_order": "none"}, "notes_on_the_results": {"notes": ["Every transition is moved up by 0.85 eV, which makes the least direct gap 5.47 eV, as in HSE06. That is also its band gap.", "The transition across r²SCAN's least direct gap, at Γ, is forbidden or nearly so: its Kane energy 2|p|²/m is under 0.01 eV. The first transition at that point whose mean Kane energy is 1 eV or more lies 0.56 eV higher.", "Direct absorption that is under 1 per μm, but can still matter in a thick piece, begins at the least direct gap of 5.47 eV.", "Up to 12 eV, the mean ε₂, smoothed by 0.1 eV, has peaks of 6.6 at 7.8 eV and 5.1 at 8.9 eV.", "The onsets share the error of HSE06's gap. In our tests on crystals other than halides to which it gave 4 to 6 eV, HSE06 missed 14 measured band gaps by 0.4 eV on average, nearly always too narrow, and 28 edges of absorption by as much, either way.", "The remaining notes are on the crystal's structure and ground state.", "The crystal's relaxation began in space group R-3 with 10 atoms in the primitive cell, and ended within 0.03 Å of the higher symmetry of space group Fm-3m."]}, "run_times": {"this_property": ["HSE06 single point with band energies (10 atoms, 3×3×3 k-mesh, bands at 4 k-points): 10 s on 16 vCPUs (Intel Xeon).", "r²SCAN single point with independent-particle optics, 2 runs (10 atoms, 5×5×5 k-mesh): 19 s (1 k-point for the optics, 44 empty bands) and 25 min (57 empty bands, k·p interpolation between the k-points) on 4 vCPUs (Intel Xeon).", "Together these used 1.7 vCPU-hours."]}}